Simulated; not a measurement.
{"material": "amorphous Al₈₅La₁₀Ba₅ oxide", "family": "amorphous high-κ oxides", "design": {"base": "Al", "second": "La", "second_percent": 10, "third": "Ba", "third_percent": 5, "fourth": null, "fourth_percent": 0, "nitrogen": 0}, "nominal_atomic_percent": {"Al": 34.34, "Ba": 2.02, "La": 4.04, "O": 59.6}, "method": "One cell of this glass, which learned potentials quenched from the melt and DFT then relaxed. One cell's values scatter about the glass's. Springs kept the hot anions from pairing. So fast a quench leaves more disorder than a real glass has, and the composition may really crystallise or unmix. VASP then calculated the cells in r²SCAN+rVV10 at one k-point, without spin. A cell counts as relaxed if no force is over 0.15 eV/Å. A learned potential proposes how the ions follow a strain or a field, and directions in which it slides are pinned. That can leave one cell's modulus a fifth too high. The moduli are Voigt's averages, an upper bound. Neighbours are counted within 1.32 times the cation's usual distance to its three nearest anions, and their means are over the cations. The mean bond length averages each kind of bond's median. The formation energy is from the elements' crystals and molecules, whose runs had their own cutoff and k-meshes, with no correction. ε∞ and the Born charges are plain r²SCAN's. The spectrum is VASP's r²SCAN+U, with a U of 3 eV on La's 4f shell, in Dudarev's form. It is of independent electrons on a 2×2×2 mesh, with the empty bands raised by HSE06's shift from r²SCAN+U's levels. Tauc's line is fitted where α is 30,000 to 200,000 per cm, and no gap is given where it ends well below the cells' lowest transitions. The index is at 633 nm, from ε∞ in a finite field, with that spectrum's dispersion.", "check_against_measurements": {"summary": "Against measurements on dense films and bulk glasses of oxides and oxynitrides, this method's mean error, and its root-mean-square error in a change, were: density 1% low and 5% (45 cases); Young's modulus 18% low and 21% (29 cases); index 1% high and 3% (34 cases); dielectric constant κ 3% low and 37% (76 cases); Tauc gap 13% low and 23% (31 cases, and 1 with no value). Over amorphous materials of all sorts, they were 1% high and 2% for 50 bond lengths, and 1% high and 13% for 53 coordination numbers. No formation energy or thermal conductivity was compared. Those cases had no U on La, so the Tauc gap and the index with it haven't been compared with measurements.", "properties": {"density": {"bar": "met", "least_change_taken_as_resolved": "12%"}, "Young's modulus": {"bar": "missed, with an error in a change of 21% (23% among films), against a bar of 11% and 64% for predicting no change", "least_change_taken_as_resolved": "26%"}, "refractive index": {"bar": "missed, with an error in a change of 4.1% among films, against a bar of 3.5% and 19% for predicting no change", "least_change_taken_as_resolved": "7%"}, "dielectric constant κ": {"bar": "missed, with an error in a change of 37% (45% among films), against a bar of 15% and 90% for predicting no change", "least_change_taken_as_resolved": "57%"}, "Tauc gap": {"bar": "missed, with an error in a change of 23%, against a bar of 9% and 39% for predicting no change", "least_change_taken_as_resolved": "26%"}, "mean bond length": {"bar": "missed, with an error in a change of 2.7% among films, against a bar of 2% and 22% for predicting no change", "least_change_taken_as_resolved": "4%"}, "mean coordination number": {"bar": "missed, with an error in a change of 13% (15% among films), against a bar of 10% and 69% for predicting no change", "least_change_taken_as_resolved": "17%"}}}, "atoms_in_the_cell": {"Al": 34, "Ba": 2, "La": 4, "O": 59}, "density_g_per_cm3": 3.772, "youngs_modulus_gpa": 118.654, "mean_coordination": 4.9, "mean_bond_length_angstrom": 1.988, "formation_energy_ev_per_atom": -3.283, "static_dielectric_constant": 10.146, "refractive_index": 1.735, "tauc_gap_ev": 5.84, "bulk_modulus_gpa": 97.375, "shear_modulus_gpa": 45.745, "electronic_dielectric_constant": 2.959, "hse06_gap_between_levels_at_gamma_ev": 5.439, "failures": [], "structure_from_the_learned_potential": {"cubic_cell_side_angstrom": 10.636, "positions_angstrom": {"Al": [[3.0, 7.069, 2.915], [4.21, 5.119, 0.88], [0.851, 8.826, 4.19], [3.89, 9.655, 2.438], [6.723, 7.069, 5.735], [2.51, 9.327, 7.308], [4.399, 7.959, 0.347], [9.861, 1.015, 6.102], [2.677, 10.566, 10.259], [6.689, 3.57, 1.547], [4.335, 1.295, 8.188], [4.637, 7.129, 7.881], [8.491, 4.656, 6.656], [8.282, 2.628, 10.103], [4.555, 3.866, 7.044], [4.952, 1.22, 3.153], [10.272, 0.583, 0.808], [7.046, 0.312, 1.192], [1.833, 1.589, 2.929], [0.391, 8.95, 9.543], [2.889, 0.266, 5.289], [0.234, 7.41, 1.649], [1.407, 4.514, 2.831], [3.561, 2.452, 1.001], [6.353, 9.363, 9.21], [4.541, 5.504, 4.263], [8.826, 10.519, 8.68], [1.646, 5.949, 5.471], [1.678, 3.248, 6.055], [9.193, 3.654, 3.919], [9.816, 4.737, 0.93], [9.615, 0.47, 3.447], [7.381, 2.352, 7.485], [6.352, 3.299, 4.658]], "Ba": [[7.588, 6.123, 9.591], [7.564, 7.875, 2.543]], "La": [[6.195, 10.241, 5.967], [1.084, 2.576, 9.218], [9.53, 8.267, 6.499], [1.713, 6.136, 9.16]], "O": [[0.363, 2.28, 6.78], [9.761, 10.022, 10.148], [7.015, 1.999, 0.644], [5.944, 5.057, 0.863], [2.109, 3.079, 2.076], [5.381, 7.848, 9.439], [7.436, 3.683, 3.254], [1.313, 0.794, 0.184], [10.106, 10.462, 7.497], [7.25, 3.56, 6.1], [0.602, 7.314, 5.169], [0.348, 4.574, 10.255], [1.033, 8.027, 0.228], [5.028, 2.738, 2.097], [3.395, 3.862, 10.619], [7.785, 9.157, 8.202], [7.883, 6.301, 6.869], [9.854, 2.082, 10.602], [7.896, 1.348, 8.936], [5.897, 1.642, 4.55], [5.454, 10.555, 8.381], [9.452, 6.464, 1.111], [4.17, 10.408, 4.198], [5.567, 2.504, 7.697], [4.775, 4.048, 5.226], [4.555, 7.915, 2.172], [1.629, 4.359, 4.568], [3.195, 6.571, 4.715], [10.28, 8.498, 2.873], [2.339, 8.767, 3.078], [1.86, 9.805, 8.877], [8.657, 0.214, 1.989], [6.138, 6.187, 4.364], [10.277, 4.137, 2.552], [1.567, 4.993, 6.967], [3.682, 9.524, 0.536], [3.569, 1.401, 9.823], [1.83, 9.544, 5.673], [3.525, 0.196, 6.934], [4.765, 5.403, 7.829], [3.511, 6.517, 0.077], [10.117, 10.173, 4.854], [1.439, 6.247, 2.366], [8.363, 3.751, 8.307], [7.565, 8.489, 5.068], [3.318, 0.899, 2.164], [3.817, 5.372, 2.627], [3.08, 2.86, 7.248], [0.417, 0.708, 2.488], [6.925, 9.524, 0.194], [3.014, 7.721, 7.738], [8.044, 1.031, 6.446], [2.132, 1.715, 4.676], [9.482, 1.959, 4.385], [8.239, 4.103, 0.493], [5.736, 10.532, 2.292], [9.521, 4.679, 5.281], [0.008, 7.66, 8.427], [5.534, 7.946, 6.656]]}}, "structure_relaxed_by_dft": {"cubic_cell_side_angstrom": 10.582, "positions_angstrom": {"Al": [[2.991, 7.045, 2.896], [4.2, 5.1, 0.873], [0.846, 8.782, 4.163], [3.888, 9.618, 2.43], [6.688, 7.025, 5.704], [2.491, 9.275, 7.261], [4.422, 7.925, 0.36], [9.814, 1.003, 6.065], [2.661, 10.496, 10.214], [6.663, 3.576, 1.531], [4.298, 1.303, 8.142], [4.602, 7.085, 7.841], [8.465, 4.627, 6.632], [8.236, 2.635, 10.036], [4.524, 3.838, 7.017], [4.924, 1.238, 3.134], [10.207, 0.574, 0.808], [7.0, 0.31, 1.178], [1.82, 1.589, 2.894], [0.373, 8.908, 9.488], [2.863, 0.272, 5.26], [0.228, 7.396, 1.639], [1.427, 4.503, 2.808], [3.547, 2.437, 0.958], [6.308, 9.313, 9.155], [4.502, 5.464, 4.245], [8.772, 10.468, 8.622], [1.643, 5.916, 5.46], [1.67, 3.223, 6.019], [9.157, 3.627, 3.899], [9.771, 4.705, 0.934], [9.557, 0.442, 3.425], [7.346, 2.329, 7.444], [6.324, 3.297, 4.629]], "Ba": [[7.633, 6.167, 9.543], [7.495, 7.771, 2.523]], "La": [[6.135, 10.184, 5.927], [1.072, 2.554, 9.164], [9.48, 8.224, 6.462], [1.712, 6.1, 9.142]], "O": [[0.351, 2.266, 6.751], [9.685, 9.967, 10.098], [6.97, 1.998, 0.632], [5.935, 5.089, 0.882], [2.096, 3.07, 2.03], [5.355, 7.795, 9.379], [7.414, 3.667, 3.233], [1.298, 0.779, 0.183], [10.08, 10.401, 7.474], [7.227, 3.538, 6.068], [0.591, 7.266, 5.135], [0.345, 4.548, 10.198], [1.043, 8.02, 0.235], [5.003, 2.75, 2.076], [3.388, 3.861, 10.533], [7.739, 9.097, 8.156], [7.851, 6.271, 6.84], [9.8, 2.077, 10.551], [7.841, 1.333, 8.897], [5.873, 1.64, 4.53], [5.413, 10.505, 8.334], [9.412, 6.434, 1.102], [4.144, 10.363, 4.178], [5.546, 2.494, 7.666], [4.733, 4.007, 5.206], [4.555, 7.878, 2.188], [1.647, 4.337, 4.545], [3.179, 6.551, 4.699], [10.213, 8.482, 2.856], [2.328, 8.735, 3.052], [1.849, 9.747, 8.827], [8.607, 0.224, 1.959], [6.112, 6.114, 4.348], [10.241, 4.111, 2.545], [1.567, 4.948, 6.951], [3.691, 9.48, 0.537], [3.551, 1.395, 9.788], [1.816, 9.488, 5.632], [3.499, 0.192, 6.897], [4.726, 5.366, 7.798], [3.49, 6.509, 0.106], [10.071, 10.119, 4.845], [1.428, 6.231, 2.346], [8.339, 3.724, 8.277], [7.515, 8.447, 5.03], [3.306, 0.902, 2.143], [3.777, 5.333, 2.616], [3.067, 2.805, 7.22], [0.413, 0.693, 2.476], [6.855, 9.448, 0.204], [2.976, 7.665, 7.685], [8.009, 0.999, 6.425], [2.109, 1.718, 4.646], [9.432, 1.937, 4.363], [8.194, 4.098, 0.491], [5.706, 10.486, 2.29], [9.494, 4.656, 5.256], [10.536, 7.584, 8.42], [5.493, 7.899, 6.613]]}}, "run_times": ["melt and quench on the learned potential PET-MAD-S 1.6 (with VASP's single points, to correct its pressure), 6 runs (99 atoms): 3,097 to 8,888 s each on 4 vCPUs (AMD EPYC, Intel Xeon).", "r²SCAN+rVV10 relaxation in VASP, 6 runs (99 atoms): 203 to 1,528 s each on 16 vCPUs (AMD EPYC, Intel Xeon).", "r²SCAN response to a field in VASP, 4 runs (99 atoms): 711 to 1,739 s each on 16 vCPUs (AMD EPYC, Intel Xeon).", "r²SCAN+rVV10 force constants in VASP, 4 runs (99 atoms): 589 to 1,052 s each on 16 vCPUs (AMD EPYC, Intel Xeon).", "r²SCAN+rVV10 elastic constants in VASP, 6 runs (99 atoms): 736 to 960 s each on 16 vCPUs (AMD EPYC, Intel Xeon).", "HSE06 levels in VASP, 4 runs (99 atoms): 118 to 261 s each on 16 vCPUs (AMD EPYC, Intel Xeon).", "r²SCAN+U levels in VASP, 4 runs (99 atoms): 113 to 186 s each on 4 vCPUs (AMD EPYC, Intel Xeon).", "r²SCAN+U optical spectrum in VASP, 4 runs (99 atoms): 557 to 835 s each on 16 vCPUs (AMD EPYC)."]}